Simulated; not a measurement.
{"formula": "FeSb2O4", "space_group": "P4_2/mbc", "property": "a first look at the phonon spectrum and its stability", "method": {"name": "harmonic phonons in a learned potential, starting from the crystal as relaxed in r²SCAN+U (U = 2.5 eV on Fe)", "program": "the learned potential PET-OMat", "settings": {"potential": "PET-OMat"}, "run_in": "PET-OMat", "by_quantity": ["standard entropy: PET-OMat, harmonic, on a structure that the potential relaxed and DFT didn't, at 298 K", "heat capacity: PET-OMat, harmonic, at constant volume, on a structure that the potential relaxed and DFT didn't, at 298 K", "highest phonon at Γ without LO–TO splitting: PET-OMat, harmonic, on a structure that the potential relaxed and DFT didn't"], "in_general": "The potential, and not DFT, relaxes the crystal. Force constants come from moving each atom in a supercell. A potential has no electric fields or spins, so the LO–TO splitting is missing. In PET-MAD, 14 of 217 non-magnetic crystals known at room temperature have imaginary modes, and nine in ten of the stable ones' entropies lie within 8% of measured ones (CRC Handbook; Robie and Hemingway, 1995). The potential gives the forces, and no DFT is run. Our own scripts relax the crystal, and find the force constants and frequencies at the calculated wavevectors. phonopy interpolates, and the scripts sum over its modes."}, "notes": ["Dispersion: every mode's frequency in cm⁻¹ along three lines from Γ, in the reciprocal axes of the conventional cell, up to the wave that doubles the primitive cell. A point with * is interpolated."], "structure": {"cell": {"a": 8.694, "c": 5.916}, "sites": [["Fe", "4d", 0, 0.5, 0.25], ["Sb", "8h", 0.1661, 0.1768, 0], ["O", "8g", 0.1793, 0.6793, 0.25], ["O", "8h", 0.1398, 0.3987, 0]], "relaxed_in": "r²SCAN+U (U = 2.5 eV on Fe)", "starting_structure": "a measured one from the Crystallography Open Database"}, "values": {"has_no_imaginary_phonon_by_a_learned_potential": true, "lowest_optical_phonon_at_Γ_(negative_if_imaginary)_by_a_learned_potential_in_cm⁻¹": 25, "highest_phonon_at_Γ_without_the_LO_shift_by_a_learned_potential_in_cm⁻¹": 696, "lowest_phonon_among_the_waves_that_double_the_cell_(negative_if_imaginary)_by_a_learned_potential_in_cm⁻¹": 20, "most_imaginary_phonon_(negative_or_0_if_there_is_none)_by_a_learned_potential_in_cm⁻¹": 0, "top_of_the_phonon_spectrum_by_a_learned_potential_in_cm⁻¹": 696, "mean_phonon_frequency_by_a_learned_potential_in_cm⁻¹": 288, "ratio_of_the_lowest_phonon_gap's_upper_edge_to_its_lower_(1_if_there_is_no_gap)_by_a_learned_potential": 1.07, "zero-point_energy_by_a_learned_potential_in_meV_per_atom": 53.5, "vibrational_entropy_at_298_K_by_a_learned_potential_in_J/(K·mol_of_atoms)": 26.5, "harmonic_heat_capacity_at_298_K_by_a_learned_potential_in_J/(K·mol_of_atoms)": 20.5}, "notes_on_the_results": {"notes": ["Harmonic phonons in the learned potential PET-OMat, which learned PBE, from moving each atom in a supercell at least 12 Å across. The potential itself relaxed the crystal, to 16.63 Å³ per atom, and every value here is for that structure, which DFT didn't relax. The potential has no electric fields, so a polar insulator's LO–TO splitting is missing, and the top of its spectrum may be too low. PET-OMat learned the oxides and fluorides of Fe with a Hubbard U. PET-OMat takes no spins as input, and learned mostly from parallel ones.", "Stability: no mode is imaginary at the wavevectors that were calculated, and the interpolation finds none between them, though it can miss a weak instability to a uniform strain.", "At Γ the optical modes are at 25, 50, 52 (×2), 68, 75 (×2), 76, 77 (×2), 85 (×2), 87, 98, 99, 105, 113, 127 (×2), 128 (×2), 138 (×2), 140, 144, 155, 158, 172, 173, 179 (×2), 185, 196 (×2), 210, 214 (×2), 223 (×2), 225, 226 (×2), 266, 270, 294 (×2), 319 (×2), 321, 323, 326, 328, 336, 360, 386 (×2), 395, 427, 432, 450 (×2), 453 (×2), 463, 480, 524 (×2), 524, 525, 547 (×2), 569, 606, 611 (×2), 639, 647, 664 (×2), 689 and 696 cm⁻¹. No mode elsewhere is higher.", "On the zone's boundary, where a wave doubles the cell, the lowest mode at each point is 20 cm⁻¹ at M, 32 cm⁻¹ at X, 39 cm⁻¹ at Z, 42 cm⁻¹ at R and 43 cm⁻¹ at A. The softest has 61% of its kinetic energy on Sb, 23% on Fe and 17% on O, and moves the atoms mostly perpendicular to c. Fe moves furthest.", "Branches, with each element's share of their kinetic energy: 60 from 0 to 401 cm⁻¹ (43% O, 37% Sb, 20% Fe); 8 from 427 to 481 cm⁻¹ (92% O); 16 from 524 to 696 cm⁻¹ (92% O). The widest gap between them spans 43 cm⁻¹. The lowest gap runs from 401 to 427 cm⁻¹, and the frequency of its upper edge is 1.07 times that of its lower edge.", "The mean frequency is 288 cm⁻¹. By element it is 197 for Fe, 151 for Sb and 379 for O. At 298 K the root-mean-square displacement along one axis, averaged over all directions, is 0.138 Å for Fe, 0.149 Å for Sb and 0.169 Å for O.", "The zero-point energy is 53.5 meV per atom, and the vibrational free energy, with it, is 12 meV per atom at 298 K, −98 at 600 K and −300 at 1000 K. At 298 K the entropy is 26.5 and the heat capacity at constant volume 20.5 J/(K·mol of atoms), which is 82% of 3R. These leave out anharmonicity, thermal expansion and any part of the electrons or spins.", "Along (ζ, 0, 0), ζ = 0: 0 (×3), 25, 50, 52 (×2), 68, 75 (×2), 76, 77 (×2), 85 (×2), 87, 98, 99, 104, 113, 127 (×2), 128 (×2), 138 (×2), 140, 144, 155, 158, 172, 173, 179 (×2), 185, 196 (×2), 210, 214 (×2), 223 (×2), 225, 226 (×2), 266, 270, 294 (×2), 319 (×2), 321, 323, 326, 328, 336, 360, 386 (×2), 395, 427, 432, 450 (×2), 453 (×2), 463, 480, 524 (×2), 524, 525, 547 (×2), 569, 606, 611 (×2), 639, 647, 664 (×2), 689, 696; ζ = 1/4*: 17, 21, 26, 29, 44, 52, 53, 57, 69, 72, 79 (×2), 80, 81, 87, 90, 97, 102, 107, 111, 124, 127, 129, 130, 131, 134, 141, 152, 155, 159, 163, 169, 176, 188, 191, 196, 197, 200, 209, 212, 222, 222, 226, 227, 239, 265, 274, 296, 299, 308, 319, 325, 326, 328, 329, 341, 356, 372, 389, 401, 429, 437, 446, 452, 453, 462, 462, 480, 524 (×2), 524, 525, 546, 546, 574, 596, 614, 622, 641, 650, 663, 671, 682, 693; ζ = 1/2: 32 (×2), 33 (×2), 50 (×2), 53 (×2), 58 (×2), 81 (×2), 83 (×2), 92 (×2), 100 (×2), 108 (×2), 124 (×2), 128 (×2), 137 (×2), 140 (×2), 160 (×2), 162 (×2), 186 (×2), 190 (×2), 200 (×2), 208 (×2), 220 (×2), 229 (×2), 253 (×2), 290 (×2), 300 (×2), 322 (×2), 327 (×2), 344 (×2), 355 (×2), 396 (×2), 438 (×2), 446 (×2), 458 (×2), 476 (×2), 524 (×2), 525 (×2), 546 (×2), 585 (×2), 621 (×2), 657 (×2), 662 (×2), 683 (×2).", "Along (ζ, ζ, 0), ζ = 0: as above; ζ = 1/4*: 7, 24, 31, 42, 42, 51, 52, 53, 57, 68, 79, 81, 84, 87, 88, 93, 96, 101, 109, 109, 117, 120, 128, 133, 137, 144, 144, 151, 152, 154, 166, 175, 176, 179, 191, 197, 199, 199, 201, 204, 220, 224, 229, 230, 246, 262, 278, 299, 302, 307, 318, 323, 327, 327, 332, 346, 352, 369, 387, 399, 433, 443, 449, 451, 455, 460, 466, 480, 524, 524, 525, 525, 545, 546, 577, 591, 623, 625, 643, 653, 667, 670, 677, 690; ζ = 1/2: 20 (×2), 37 (×2), 41 (×2), 49 (×2), 58 (×2), 81 (×2), 92 (×2), 98 (×2), 99 (×2), 102 (×2), 109 (×2), 135 (×2), 148 (×2), 150 (×2), 164 (×2), 166 (×2), 179 (×2), 182 (×2), 186 (×2), 199 (×2), 224 (×2), 232 (×2), 256 (×2), 293 (×2), 307 (×2), 319 (×2), 327 (×2), 339 (×2), 360 (×2), 387 (×2), 449 (×2), 451 (×2), 457 (×2), 476 (×2), 524 (×2), 525 (×2), 544 (×2), 582 (×2), 631 (×2), 662 (×2), 669 (×2), 672 (×2).", "Along (0, 0, ζ), ζ = 0: as above; ζ = 1/4*: 21 (×2), 26, 56, 61 (×2), 62, 68 (×2), 70, 74, 74 (×2), 91, 94, 109, 109 (×2), 110, 115 (×2), 125, 126 (×2), 144, 150 (×2), 154, 159, 169, 170, 172, 177, 181 (×2), 204 (×2), 206, 215 (×2), 216, 218 (×2), 247 (×2), 254, 272, 297 (×2), 309, 318 (×2), 325, 333 (×2), 351, 357, 372 (×2), 396, 428, 431, 449 (×2), 452 (×2), 465, 473, 533 (×2), 542, 554 (×2), 569, 570, 607, 615 (×2), 635, 660, 664 (×2), 688, 694; ζ = 1/2: 39 (×2), 52 (×2), 63 (×2), 63 (×2), 67 (×2), 82 (×2), 84 (×2), 85 (×2), 104 (×2), 111 (×2), 133 (×2), 135 (×2), 145 (×2), 164 (×2), 173 (×2), 185 (×2), 188 (×2), 192 (×2), 193 (×2), 210 (×2), 214 (×2), 221 (×2), 288 (×2), 293 (×2), 296 (×2), 324 (×2), 328 (×2), 339 (×2), 347 (×2), 384 (×2), 430 (×2), 449 (×2), 451 (×2), 468 (×2), 539 (×2), 561 (×2), 563 (×2), 609 (×2), 625 (×2), 653 (×2), 660 (×2), 689 (×2)."]}, "run_times": {"this_calculation": ["The learned potential PET-OMat, relaxation, and finite-displacement phonons in a supercell (224 atoms, 168 displacements): 65 s on 4 vCPUs (Intel Xeon).", "phonopy, phonon spectrum and thermal properties from given force constants (28 atoms): 3 s on 4 vCPUs (Intel Xeon).", "phonopy, phonon dispersion from given force constants (28 atoms): 1 s on 4 vCPUs (Intel Xeon).", "Together these used 4.6 vCPU-minutes."]}}